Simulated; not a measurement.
{"formula": "CrAsTe", "space_group": "Pca2_1", "property": "relaxed structure and formation energy", "method": {"name": "r²SCAN", "program": "dft", "known_error": "On compounds other than oxides and halides in our tests, it missed measured formation enthalpies by 0.06 eV per atom and volumes by 1.6% on average. Its competing phases and elements may have used any of our builds. Put on one zero, their energies agreed within 0.13 meV per atom in nine of ten, but about one magnetic run in fifty ended in another state."}, "notes": ["A learned potential took the relaxation's first steps, and DFT finished it. No distortion of lower symmetry was looked for, except any that an order of spins or orbitals brings, so the crystal may be unstable against one.", "The values with spin–orbit coupling rest on a further run, with no atom moved and the spins started along c. All the others leave it out.", "The hull is built from a list of measured and predicted phases of these elements, in the same method. Most of those were relaxed by a learned potential and then loosely by DFT, which in a few left the potential's cell as it was.", "In our tests the cohesive energies of 22 transition metals missed by 0.4 eV per atom on average, and a compound carries its elements' errors in proportion.", "r²SCAN can choose the wrong magnetic order, or give one to a crystal that really has none."], "caution": "Some of these results are doubtful; see the notes after them.", "values": {"formation_energy_eV_per_atom": -0.341, "energy_above_hull_meV_per_atom": 6, "cohesive_energy_eV_per_atom": 3.22, "band_gap_eV": 0.75, "gap_is_direct": false, "least_direct_gap_eV": 1.13, "density_g_per_cm3": 6.45, "volume_Å3_per_atom": 21.83, "magnetic_order": "ferromagnetic", "kind_of_order_is_decided_in_this_method": true, "net_moment_μB_per_formula_unit": 3.0, "formation_energy_with_spin_orbit_eV_per_atom": -0.336, "band_gap_with_spin_orbit_eV": 0.74, "dimensions_of_bonding": 3, "is_polar": true, "nearest_neighbours_Å": {"Cr–As": 2.56, "As–Te": 2.62}, "neighbours": {"Cr": "3 As (2 at 2.56 and 1 at 2.57 Å) and 3 Te (1 at 2.76, 1 at 2.78 and 1 at 2.79 Å) [CrAs₃Te₃ octahedron, angles 82 to 99°]", "As": "3 Cr (2 at 2.56 and 1 at 2.57 Å) and 1 Te at 2.62 Å", "Te": "1 As at 2.62 Å and 3 Cr (1 at 2.76, 1 at 2.78 and 1 at 2.79 Å)"}, "lowest_mixture_of_other_formulas": [{"formula": "Cr2Te3", "space_group": "P-31c", "share_of_atoms": 0.556, "formation_energy_eV_per_atom": -0.459, "structure_is_from": "the Materials Project"}, {"formula": "CrAs2", "space_group": "Pnnm", "share_of_atoms": 0.333, "formation_energy_eV_per_atom": -0.276, "structure_is_by_analogy": true}, {"formula": "As", "share_of_atoms": 0.111}], "energy_above_that_mixture_meV_per_atom": 6}, "structure": {"cell": {"a": 6.395, "b": 6.403, "c": 6.397}, "sites": [["Cr", "4a", 0.0135, 0.2297, 0], ["As", "4a", 0.122, 0.1236, 0.3723], ["Te", "4a", 0.1136, 0.6401, 0.1087]], "relaxed_in": "r²SCAN", "before_relaxation": {"source": "a calculated one from the Alexandria database", "space_group": "Pca2_1", "cell": {"a": 6.387, "b": 6.39, "c": 6.393}, "sites": [["Cr", "4a", 0.0135, 0.2304, 0], ["As", "4a", 0.1244, 0.1216, 0.3698], ["Te", "4a", 0.1153, 0.6384, 0.1103]]}}, "notes_on_the_results": {"notes": ["Through its 3 As, Cr shares corners with 6 Cr (Cr–As–Cr 116 to 118°). That count leaves out Te.", "The formation energy is relative to antiferromagnetic bcc Cr, black As (not its usual form) and trigonal Te.", "Another structure of this formula, one from Alexandria in space group P2_13, lies 1 meV per atom below the crystal, which counts as a tie, and has nearly the same volume.", "The band gap is indirect, from a point near k = (0.38, 0.36, 0) to a point near k = (0, 0.06, 0). Both edges of the gap belong to the majority spin. The least direct gap within one spin lies at a point near k = (0, 0.24, 0.01). Here k is in the reciprocal axes of the conventional cell.", "Without a U, the gap in r²SCAN of a compound with moments on an open d shell can be several times too narrow."]}, "run_times": {"relaxation_and_ground_state": ["The learned potential PET-OMat, first guess at the structure, which DFT may not use (12 atoms): 8 s on 4 vCPUs (Intel Xeon).", "r²SCAN single point, 7 runs (12 atoms): from 16 s (96 k-points, light settings) to 42 s (128 k-points, spin-polarised) on 4 vCPUs (AMD EPYC), summing to 3.2 min.", "r²SCAN single point, 17 runs (spin-polarised): from 11 s (12 atoms, 96 k-points, light settings) to 65 s (24 atoms, 4×4×4 k-mesh) on 16 vCPUs (AMD EPYC), summing to 5.4 min.", "r²SCAN relaxation, 3 runs (spin-polarised): from 22 s (12 atoms, 96 k-points, 6 steps) to 77 s (24 atoms, 4×4×4 k-mesh, 5 steps) on 16 vCPUs (AMD EPYC), summing to 2.2 min.", "r²SCAN single point with band energies, 4 runs (12 atoms, 128 k-points, spin-polarised): from 16 s (bands at 10 k-points) to 37 s (bands at 74 k-points) on 16 vCPUs (AMD EPYC), summing to 1.9 min.", "r²SCAN single point with band energies (12 atoms, 54 k-points, bands at 23 k-points, spin-polarised): 35 s on 4 vCPUs (AMD EPYC).", "r²SCAN+SOC single point with band energies (12 atoms, 54 k-points, bands at 23 k-points): 27 s on 16 vCPUs (AMD EPYC).", "Together these used 2.9 vCPU-hours."]}}